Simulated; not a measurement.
{"formula": "ZnS", "space_group": "P6_3mc", "property": "point defect", "of": {"defect": "Cu on Zn's site", "site": ["Zn", "2b", "1/3", "2/3", 0.1249]}, "method": {"name": "HSE06 supercell at one k-point, with the atoms held where r²SCAN left them after a search in PBEsol, and corrected for its size", "program": "VASP 6.6.1, with our DFT code for the band gap and the permittivities, and pydefect 0.10.1 for the correction", "known_error": "Only two deep acceptors' levels were checked, which were 0.06 and 0.13 eV deeper than measured."}, "notes": ["Where Cu has a partly filled d or f shell, its levels are less sure, since its structures and spins are r²SCAN's, and a hybrid too can misplace such a shell.", "Only the nearest neighbours are listed, so longer bonds may be left out.", "The remaining notes are on the crystal's structure and ground state.", "The gap in r²SCAN is typically 20 to 30% too narrow, by our tests."], "caution": "Some of these results are doubtful; see the notes after them.", "values": {"host_band_gap_eV": 3.39, "stable_charges": [0, -1], "transition_levels": [{"charges": "0/-1", "above_valence_band_eV": 1.09, "below_conduction_band_eV": 2.3}]}, "measured": ["Measured on ZnS (phase not stated): defect level above the valence band 1.2 eV (for Cu, acceptor, approximate).", "Measured on ZnS (phase not stated): defect level above the valence band 1250 meV (for Cu, acceptor).", "Measured on ZnS (phase not stated): defect level above the valence band 1250 meV, or 1.25 eV (for Cu, acceptor).", "Measured on ZnS (phase not stated): defect level above the valence band 1.15 eV (for Cu, singly charged activator (acceptor), optical)."], "structure": {"cell": {"a": 3.81, "c": 24.913}, "sites": [["Zn", "2a", 0, 0, 0], ["Zn", "2b", "1/3", "2/3", 0.1249], ["Zn", "2b", "1/3", "2/3", 0.3751], ["Zn", "2b", "1/3", "2/3", 0.75], ["S", "2a", 0, 0, 0.0937], ["S", "2b", "1/3", "2/3", 0.2186], ["S", "2b", "1/3", "2/3", 0.4688], ["S", "2b", "1/3", "2/3", 0.8438]], "relaxed_in": "r²SCAN", "starting_structure": "a measured one from the Crystallography Open Database"}, "ground_state": {"method": "r²SCAN", "program": "our DFT code", "energy_above_hull_meV_per_atom": 0, "magnetic_order": "none"}, "notes_on_the_results": {"notes": ["Charges from +3 to −3 were calculated, in a supercell of 112 atoms whose images lie 10.1 Å apart. There, at one mean-value k-point, away from Γ, VASP relaxed 21 defect structures with PBEsol, and then, with r²SCAN, the best at each charge that the defect held. A relaxation stops, often at its first step in the second functional, once it is predicted to gain under 4 meV more in the first or 8 meV in the second, and that gain is counted. One that runs out of steps may have up to 50 meV left. The size correction (after Kumagai and Oba) uses a static permittivity of 8.5 to 8.6 by axis. Of three sites it is on the one that is lowest at a charge of −1, by 0.05 and 0.05 eV in PBEsol. Its other charges were started only there, and on another site its levels may differ. Of the four sites that Zn has, only three were calculated.", "VASP then ran HSE06 on three of the defect's structures and on the perfect cell, with the atoms held. Those are the states that were stable in r²SCAN or might become so, and the hybrid hasn't tested any other charge. The valence-band top is the perfect cell's highest level, moved by r²SCAN's step from its k-point to the true top, and the gap of 3.4 eV is HSE06's by our DFT code.", "As the Fermi level rises through the gap, the defect's charge goes from 0 to −1. (0/−1) lies 1.09 eV above the valence-band top and 2.30 eV below the conduction-band bottom. No positive state was found to be stable in the gap (though the crossing (+1/0) lies only 0.32 eV inside the valence band).", "Counting from the valence-band top, the study from r²SCAN's energies, in the same gap, has (+1/0) at 0.32 eV; (0/−1) at 1.20 eV.", "At a charge of −1, it has 4 S at 2.30 Å, where Zn had 4 S at 2.33 Å. At a charge of 0, with one unpaired electron and 59% of the atoms' spin on one Cu, it has 4 S at 2.28 to 2.31 Å, where Zn had 4 S at 2.33 Å.", "HSE06 often makes so wide a gap too narrow, by a few tenths of an eV or, in the widest, by over 2 eV, so levels may lie further from one edge or both than is given, and one just inside the true gap may be missed.", "Another form of this crystal is 1 meV per atom lower, so this one may be unstable to a distortion that this supercell can't hold."]}, "run_times": {"this_property": ["Our DFT code, r²SCAN single point (16 atoms, 36 k-points): 8 s on 4 vCPUs (Intel Xeon 6975P-C).", "Our DFT code, HSE06 single point (16 atoms, 36 k-points): 28 s on 16 vCPUs (AMD EPYC).", "Our DFT code, r²SCAN single point with band energies (16 atoms, 128 k-points, bands at 4 k-points): 19 s on 4 vCPUs (Intel Xeon 6975P-C).", "Our DFT code, r²SCAN DFPT Γ-point phonons, permittivity and Born charges with their ground state (16 atoms, 98 k-points, further k-points of its own for the field's response): 97 s on 16 vCPUs (AMD EPYC).", "pydefect, finite-size charge corrections, 24 runs: 2 to 3 s each on 4 vCPUs, summing to 62 s.", "Its runs, timed or not, include those on the perfect crystal, and the semilocal search for the defect's structures."]}}